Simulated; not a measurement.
{"formula": "Sr2Ni4SbAs3", "space_group": "P-4m2", "property": "relaxed structure and formation energy", "method": {"name": "r²SCAN", "program": "dft", "known_error": "On compounds other than oxides and halides in our tests, it missed measured formation enthalpies by 0.06 eV per atom and volumes by 1.6% on average. Its competing phases and elements may have used any of our builds. Put on one zero, their energies agreed within 0.13 meV per atom in nine of ten, but about one magnetic run in fifty ended in another state."}, "notes": ["A learned potential took the relaxation's first steps, and DFT finished it. No distortion of lower symmetry was looked for, except any that an order of spins or orbitals brings, so the crystal may be unstable against one.", "The values with spin–orbit coupling rest on a further run, with no atom moved. All the others leave it out.", "The hull is built from a list of measured and predicted phases of these elements, in the same method. Most of those were relaxed by a learned potential and then loosely by DFT, which in a few left the potential's cell as it was.", "In our tests the cohesive energies of 22 transition metals missed by 0.4 eV per atom on average, and a compound carries its elements' errors in proportion.", "The states at the Fermi level are averaged over about 0.1 eV.", "A label such as Ni1 counts that element's sites, in the structure's order.", "Our list of phases has no other structure of this formula, so none was compared."], "values": {"formation_energy_eV_per_atom": -0.634, "energy_above_hull_meV_per_atom": 69, "cohesive_energy_eV_per_atom": 3.97, "band_gap_eV": 0.0, "states_at_fermi_level_per_eV_per_atom": 0.61, "unenhanced_sommerfeld_coefficient_mJ_per_K2_per_mol_of_atoms": 1.43, "density_g_per_cm3": 6.96, "volume_Å3_per_atom": 18.04, "magnetic_order": "none", "formation_energy_with_spin_orbit_eV_per_atom": -0.633, "band_gap_with_spin_orbit_eV": 0.0, "states_at_fermi_level_with_spin_orbit_per_eV_per_atom": 0.61, "dimensions_of_bonding": 3, "is_polar": false, "nearest_neighbours_Å": {"Ni–As": 2.43, "Ni–Sb": 2.5, "Sr–Ni": 3.17}, "neighbours": {"Sr": "8 Ni (4 at 3.17 and 4 at 3.29 Å), 6 As (4 at 3.24 and 2 at 3.34 Å) and 2 Sb at 3.34 Å [1 more As at 3.53 Å]", "Ni1 and Ni2": "4 As at 2.45 Å, 4 Ni at 3.03 Å and 4 Sr at 3.17 Å [NiAs₄ tetrahedron, angles 104 to 122°]", "Ni3": "3 As (1 at 2.43 and 2 at 2.50 Å), 2 Sb at 2.50 Å and 4 Sr at 3.29 Å", "Sb": "4 Ni at 2.50 Å, 4 As at 3.03 Å and 4 Sr at 3.34 Å", "As1": "4 Ni at 2.50 Å, 4 Sb at 3.03 Å and 4 Sr at 3.34 Å", "As2": "5 Ni (1 at 2.43 and 4 at 2.45 Å) and 4 Sr at 3.24 Å"}, "lowest_mixture_of_other_formulas": [{"formula": "SrNi2As2", "space_group": "I4/mmm", "share_of_atoms": 0.5, "formation_energy_eV_per_atom": -0.729, "structure_is_from": "the Materials Project"}, {"formula": "SrNi5As3", "space_group": "Cmcm", "share_of_atoms": 0.3, "formation_energy_eV_per_atom": -0.551, "structure_is_from": "the Materials Project"}, {"formula": "SrSb", "space_group": "P-62m", "share_of_atoms": 0.133, "formation_energy_eV_per_atom": -1.17, "structure_is_by_analogy": true}, {"formula": "NiSb", "space_group": "P6_3/mmc", "share_of_atoms": 0.067, "formation_energy_eV_per_atom": -0.255, "structure_is_from": "the Materials Project"}], "energy_above_that_mixture_meV_per_atom": 69}, "structure": {"cell": {"a": 4.289, "c": 9.808}, "sites": [["Sr", "2g", 0, 0.5, 0.2383], ["Ni", "1a", 0, 0, 0], ["Ni", "1b", 0.5, 0.5, 0], ["Ni", "2g", 0, 0.5, 0.6312], ["Sb", "1c", 0.5, 0.5, 0.5], ["As", "1d", 0, 0, 0.5], ["As", "2g", 0, 0.5, 0.8786]], "relaxed_in": "r²SCAN", "before_relaxation": {"source": "a calculated one from the Alexandria database", "space_group": "P-4m2", "cell": {"a": 4.32, "c": 9.901}, "sites": [["Sr", "2g", 0, 0.5, 0.2378], ["Ni", "1a", 0, 0, 0], ["Ni", "1b", 0.5, 0.5, 0], ["Ni", "2g", 0, 0.5, 0.6327], ["Sb", "1c", 0.5, 0.5, 0.5], ["As", "1d", 0, 0, 0.5], ["As", "2g", 0, 0.5, 0.878]]}}, "notes_on_the_results": {"notes": ["Through its 6 As, Sr shares faces with 2 Sr, edges with 2 Sr, 9 Ni and 2 Sb, and corners with 8 Sr (Sr–As–Sr 126 to 139°), 10 Ni and 4 Sb. Through their 4 As, Ni1 and Ni2 each share edges with 4 Sr and 4 Ni, and corners with 8 Sr and 8 Ni (Ni–As–Ni 119 to 122°). Through its 3 As, Ni3 shares edges with 5 Sr and 2 Sb, and corners with 2 Sr, 10 Ni (Ni–As–Ni 105 to 119°) and 4 Sb. Through its 4 As, Sb shares edges with 4 Sr, 4 Ni and 4 Sb, and corners with 8 Sr, 8 Ni and 4 Sb (Sb–As–Sb 180°).", "The formation energy is relative to fcc Sr (ferromagnetic in r²SCAN, unlike the real metal; the moments lower that metal by about 8 meV per Sr atom), ferromagnetic fcc Ni, rhombohedral Sb and black As (not its usual form).", "No lower state came from starting with parallel or opposed spins."]}, "run_times": {"relaxation_and_ground_state": ["The learned potential PET-OMat, first guess at the structure, which DFT may not use (10 atoms): 11 s on 4 vCPUs (AMD EPYC).", "r²SCAN single point, 9 runs (10 atoms): from 12 s (256 k-points, light settings) to 29 s (192 k-points, spin-polarised, light settings) on 4 vCPUs, summing to 3.0 min.", "r²SCAN single point, 3 runs (20 atoms, spin-polarised, light settings): from 25 s (96 k-points) to 63 s (98 k-points) on 16 vCPUs, summing to 2.0 min.", "r²SCAN relaxation (10 atoms, 216 k-points, 6 steps): 31 s on 4 vCPUs (Intel Xeon).", "r²SCAN single point with band energies (10 atoms, 256 k-points, bands at 126 k-points): 18 s on 16 vCPUs (Intel Xeon).", "r²SCAN single point with density of states (10 atoms, 147 k-points, 1,176-point k-mesh for the density of states): 27 s on 4 vCPUs (AMD EPYC).", "r²SCAN+SOC single point with density of states (10 atoms, 147 k-points, 1,176-point k-mesh for the density of states): 26 s on 16 vCPUs (AMD EPYC).", "Together these used 60 vCPU-minutes."]}}